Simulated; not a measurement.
{"formula": "Cu2ZnO4", "space_group": "P-1", "property": "orbital make-up of the electronic states", "method": {"name": "r²SCAN, with Löwdin's projections of the states", "program": "our DFT code", "known_error": "In our tests on 61 crystals, our DFT code and VASP agreed within 0.05 eV on a centre and 1 point on a share nine times in ten, but another choice of orbitals often changes a share by 10 to 60% of itself, and typically moves a centre by 0.1 eV, or by 0.3 for an early metal's d and 0.7 for a metal's p."}, "notes": ["Our DFT code projects the states on free atoms' orbitals, made orthogonal by Löwdin's method, and our own script averages over energy, so counts and shares are approximate.", "A shell's centre is the mean energy of the middle 80% of its filled states, over all its element's atoms, and its marks are the means around their 10% and 90% points. Its count includes its share of the bonds, so a formally empty shell has one too.", "What a shell has below the lowest energy that is counted, as in the 2s bands of N, O and F, is left out, so its count can be short.", "In our tests against measurement (in arXiv:1505.05245 and arXiv:2007.11150), r²SCAN put the d states of Zn and Cd 1.6 to 3.2 eV too high.", "Energies are from the valence-band top, and states are counted down to −12 eV, or −17 for Zn 3d. A shell may have gaps between its marks, so its centre is a mean and needn't be a level. Weight in a distant band can pull a mark far out, and the centre too.", "The shares of the highest filled and the lowest empty state are means over any states that are degenerate with them. Those within 0.3 eV can differ, since a flatter band nearby can outweigh that state.", "The rest of the states lies in shells that aren't named, such as most elements' outer s, or in no orbital, as between the atoms. Most metals' empty p shells aren't projected on, so their neighbours' counts and shares take in part of that weight.", "The remaining notes are on the crystal's structure and ground state.", "The gap of an oxide of Zn, Cd, In or tetravalent Sn in r²SCAN is often half the real one."], "caution": "The crystal's structure or ground state is in some doubt; see the notes after the results.", "values": {"filled_shells": {"Cu 3d": {"electrons_per_atom": 9.0, "centre_eV": -3.13, "lower_mark_eV": -5.8, "upper_mark_eV": -1.2}, "Zn 3d": {"electrons_per_atom": 9.9, "centre_eV": -4.88, "lower_mark_eV": -6.0, "upper_mark_eV": -3.1}, "O 2p": {"electrons_per_atom": 5.0, "centre_eV": -3.45, "lower_mark_eV": -6.3, "upper_mark_eV": -0.8}}, "shares_within_0.3_eV_of_the_valence_band_top_percent": {"O 2p": 65, "Cu 3d": 27, "Zn 3d": 5, "the rest": 2}, "shares_within_0.3_eV_of_the_conduction_band_bottom_percent": {"O 2p": 50, "Cu 3d": 42, "Zn 3d": 1, "the rest": 7}, "shares_of_the_highest_filled_state_percent": {"O 2p": 64, "Cu 3d": 30, "Zn 3d": 4, "the rest": 2}, "shares_of_the_lowest_empty_state_percent": {"O 2p": 48, "Cu 3d": 43, "Zn 3d": 1, "the rest": 8}}, "structure": {"cell": {"a": 3.2, "b": 9.087, "c": 10.003, "alpha": 88, "beta": 81.36, "gamma": 82.41}, "sites": [["Cu", "2i", -0.0051, 0.0729, 0.1163], ["Cu", "2i", 0.1669, 0.5657, 0.882], ["Cu", "2i", 0.1671, 0.4264, 0.6083], ["Cu", "2i", 0.2435, 0.0637, 0.6118], ["Zn", "2i", 0.3819, 0.7352, 0.1692], ["Zn", "2i", 0.226, 0.2322, 0.3409], ["O", "2i", 0.215, 0.7481, 0.7985], ["O", "2i", 0.1045, 0.6148, 0.5333], ["O", "2i", 0.1108, 0.3786, 0.9507], ["O", "2i", 0.2067, 0.8923, 0.0435], ["O", "2i", 0.1852, 1.011, 0.2718], ["O", "2i", 0.1659, 0.243, 0.6974], ["O", "2i", 0.3806, 0.8802, 0.5331], ["O", "2i", 0.4831, 0.4788, 0.7344]], "relaxed_in": "r²SCAN", "starting_structure": "a calculated one from the Alexandria database"}, "ground_state": {"method": "r²SCAN", "program": "our DFT code", "energy_above_hull_meV_per_atom": 43, "magnetic_order": "none"}, "notes_on_the_results": {"notes": ["The remaining notes are on the crystal's structure and ground state.", "The crystal's relaxation moved far from the starting structure.", "The crystal lies 43 meV per atom above another structure of this formula, one from the Materials Project in space group Fd-3m."]}, "run_times": {"this_property": ["Our DFT code, r²SCAN single point with density of states (28 atoms, 108 k-points, 648-point k-mesh for the density of states): 1.9 min on 16 vCPUs (AMD EPYC)."]}}